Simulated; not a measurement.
{"film": "amorphous In₂O₃", "defect": "an oxygen vacancy", "method": "Plane-wave PAW DFT in VASP 6.6.1, with the potentials In_d, Ga_d_GW, Zn, O and H, at 450 eV, in a periodic amorphous cell of about 72 metal atoms, made self-consistent at the one k-point (¼, ¼, ¼). Each run begins with a rough one in PBEsol, which in a charged cell gives a BRMIX warning, as it starts from neutral atoms. Every run is a single point at a structure that r²SCAN relaxed in our DFT code, in a cell that a learned potential had quenched. A defect's structure is a minimum from a search about one site. It needn't be the lowest there, nor its charge the stable one. The cell has one defect for about 100 O, and a uniform background cancels any charge. Its O are matched to the perfect film's by the least movement, which also names any vacant site, and a distance from the defect is from the nearest of that site and its H. r²SCAN and LAK are meta-GGAs, and HSE06 is a screened hybrid. A shift is a core electron's binding energy, as XPS sees it, less its element's mean in the perfect cell. An initial-state shift has no hole, and is that of the depth of r²SCAN's 1s level, for the metals too. A shift with the hole comes from the cost in total energy of taking an electron from one atom's O 1s, In 3d, Ga 2p or Zn 2p shell and out of the cell, while the valence electrons relax, without spin, and the atoms and the other core electrons are held. That cost less the 1s level's depth is set against its mean over eight O, or two atoms of that metal, drawn at random from the perfect cell, and the difference is added to the initial-state shift. A defect's cell is aligned with the perfect one on the levels of the half of the atoms that lie furthest from the defect. The atoms described are any hydroxyl's O, the nearest metal to any H on metal and, where electrons are trapped, the nearby metal or pair of metals whose spheres gain most s electrons in r²SCAN. Beside an H, those must also match the metals that hold the electrons in our DFT code. If that leaves no O or no metal, the most changed one is added, which is that within 4 Å whose 1s level the defect moves most, up or down. In, Ga and Zn count as bonded to O within 2.65, 2.35 and 2.5 Å, and to H within 2.45, 2.2 and 2.25, and H to O within 1.3.", "film's_making": "The film is modelled by 7 cubic, periodic and stoichiometric cells of 180 atoms, with no surface and no hydrogen of their own. A learned potential cooled each from a melt, at 30 K/ps from 1,900 to 700 K, at no pressure. Most compositions were cooled more slowly, but those like this one then tend to crystallise. 5 more of this film's cells were dropped for beginning to crystallise. r²SCAN relaxed the cells to zero pressure, though a cube keeps a shear stress of about 1 GPa, and aged them: it put a vacancy (neutral, and +2) or a proton at each O, or a hydride beside each metal atom, relaxed, undid that and relaxed again, and kept any form that was over 0.04 eV lower with no O–O or metal–metal bond. A wider search can still find lower ones. A sputtered or ALD film isn't made so, and its structure may differ.", "known_errors": "An initial-state shift can have the wrong sign beside a defect: in our first 450 or so defects, r²SCAN's hole added 0.4 to 1.0 eV at a hydroxyl, and took 0.3 to 1.0 eV from a metal with trapped electrons, 0.2 ± 0.1 from a hydride's metal and 0.1 ± 0.2 from an O beside a vacancy. Beside a charged defect that was alone, with no free carriers, the shifts would be roughly 0.2 eV higher for each positive charge and lower for each negative one, which can be 100% of them, and that isn't added. The few drawn atoms leave the zero of the shifts with a hole unsure by about 0.04 eV, or 8% of a shift of 0.5 eV. In five defects' cells, a cutoff of 600 eV or four k-points moved r²SCAN's shifts by at most 0.01 eV, or 2% of their mean size. Between gases, such shifts were within about 5% of those of PySCF with all electrons, though each metal had only two or three gases. No larger cell was tried, and no second code has repeated a film.", "lab_check": "Against hydroxyls' measured O 1s shifts in eight crystalline hydroxides and oxyhydroxides, r²SCAN's were 14% (0.16 eV) off on average, mostly too small, which passes our bar of 25%. LAK's and HSE06's were 12% off. In amorphous InGaZnO₄, ZnGa₂O₄ and ZnAl₂O₄, seven separations of O 1s from a metal's line, less the same in that metal's own oxide, were 92% (0.23 eV) off in r²SCAN, which misses that bar, though the sources themselves scatter by 0.1 to 0.3 eV. The shifts of metal–metal bonds in GaSe and InSe had the right sign and were 33% too small, but are too few for a test. No shift at a vacancy or a hydride was checked.", "series": "XPS shifts: oxygen vacancies in amorphous In₂O₃", "cell": {"name": "cell 4, site 148", "atoms_with_no_defect": "In72 O108", "side_Å": 13.44, "film's_density_g/cm³": 6.77}, "charge": "+2", "metals_about_the_vacant_site_in_the_perfect_film": "In4", "atoms_within_4_Å_of_the_defect_or_described_below,_by_their_numbers_in_this_cell,_xyz_in_Å": "the vacant site: 0.00 0.00 0.00; O 141: -1.03 -1.05 -0.74; In 40: 1.07 -1.13 -1.13; O 146: 1.07 1.52 0.53; In 5: -0.84 1.77 1.22; O 96: -0.75 -0.06 2.47; In 55: -2.11 0.60 -1.38; O 95: 1.33 -2.18 0.65; O 124: 1.17 0.56 -2.38; In 50: -2.20 -1.18 1.28; O 94: -1.17 2.52 -0.82; O 164: -2.70 0.80 0.72; In 36: 0.89 -1.24 2.62; In 68: 1.07 2.65 -1.30; O 169: 3.23 -0.70 -0.77; In 2: 3.14 1.19 0.88; O 87: 2.72 -0.41 2.20; O 79: -1.22 -3.16 1.14; O 105: -1.67 1.25 -3.37", "about_this_form": ["A wider search in r²SCAN has since found a lower form at this site and charge."], "atoms": [{"line": "O 1s of atom 96", "is": "the most changed O within 4 Å", "neighbours_(and_how_many_O_each_metal_has)": "In at 2.03 Å (5 O), In at 2.19 Å (6 O), In at 2.21 Å (6 O), In at 2.22 Å (5 O)", "from_the_defect_Å": 2.58, "in_the_perfect_film": "In at 2.05 Å (6 O), In at 2.11 Å (6 O), In at 2.20 Å (6 O), In at 2.23 Å (6 O)", "moved_from_there_Å": 0.25, "initial-state_shift_in_r²SCAN_eV": 0.72, "of_which_the_change_from_the_perfect_film_eV": 0.75, "shift_with_the_hole_eV": {"r²SCAN": 0.81, "LAK": 0.85, "HSE06": 0.85}}, {"line": "In 3d of atom 5", "is": "the most changed metal within 4 Å", "neighbours": "O at 2.03, 2.05, 2.15, 2.20 and 2.22 Å; nearest metal In at 3.12 Å", "from_the_defect_Å": 2.31, "in_the_perfect_film": "O at 2.10, 2.11, 2.18, 2.18, 2.20 and 2.25 Å; nearest metal In at 3.13 Å", "moved_from_there_Å": 0.22, "initial-state_shift_in_r²SCAN_eV": 0.48, "of_which_the_change_from_the_perfect_film_eV": 0.74, "shift_with_the_hole_eV": {"r²SCAN": 0.47, "LAK": 0.47, "HSE06": 0.5}}], "other_atoms_within_4_Å": {"columns": "the atom (and its neighbours), its distance from the defect in Å, its initial-state shift in r²SCAN, and the change in that from the perfect film, in eV", "rows": ["O 141 (In3, was In4) 1.65 0.31 0.32", "In 40 (5 O, was 6 O) 1.93 0.29 0.46", "O 146 (In3) 1.93 0.22 0.40", "In 55 (5 O, was 6 O) 2.59 0.34 -0.21", "O 95 (In4) 2.63 0.27 0.14", "O 124 (In4) 2.71 0.39 0.09", "In 50 (6 O) 2.81 0.26 -0.01", "O 94 (In4) 2.90 0.88 0.28", "O 164 (In4) 2.91 0.48 0.18", "In 36 (5 O, was 6 O) 3.03 0.21 0.41", "In 68 (6 O, was 5 O) 3.14 0.02 -0.33", "O 169 (In5, was In4) 3.39 0.19 0.15", "In 2 (6 O, was 5 O) 3.47 0.01 -0.04", "O 87 (In4) 3.53 0.07 -0.03", "O 79 (In4) 3.57 0.02 0.08", "O 105 (In4) 3.96 0.66 0.15"]}, "initial-state_shifts_in_r²SCAN_of_the_cell's_107_O": {"mean_change_from_the_perfect_film_of_the_11_within_4_Å_eV": 0.23, "greatest_eV": {"here": 0.88, "at_the_same_sites_in_the_perfect_film": 0.6}, "number_over_+0.8_eV": {"here": 1, "at_the_same_sites_in_the_perfect_film": 0}}, "rough_addition_to_the_shifts_beside_the_defect_if_it_were_alone,_with_no_background_or_free_carriers,_as_a_point_charge_in_the_film's_calculated_static_permittivity_eV": 0.31, "mean_seconds_for_one_hole_on_16_vCPUs,_with_the_last_two_starting_from_r²SCAN's_orbitals": {"the start in PBEsol": 240, "r²SCAN": 318, "LAK": 513, "HSE06": 2299}, "run_times": ["r²SCAN ground state, with core levels and field gradients, in VASP, 2 runs (179 to 180 atoms): 369 to 721 s each on 16 vCPUs (AMD EPYC, Intel Xeon).", "single points with a core hole in r²SCAN, then LAK, then HSE06, in VASP, 2 runs (179 atoms): 2,594 to 4,151 s each on 16 vCPUs (AMD EPYC, Intel Xeon).", "LAK ground state, with core levels and field gradients, in VASP (179 atoms): 855 s on 16 vCPUs (AMD EPYC).", "HSE06 ground state, with core levels and field gradients, in VASP (179 atoms): 3,658 s on 16 vCPUs (AMD EPYC)."]}